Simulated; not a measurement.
{"formula": "MgCd2PuO6", "space_group": "R3", "property": "refractive index and optical absorption", "method": {"name": "r²SCAN by independent particles, moved to HSE06's gap, without excitons, local fields, phonons or spin–orbit coupling", "program": "dft", "known_error": "We have no test on magnets, and in our tests on 54 other crystals with direct gaps over 1.2 eV, it missed the refractive index measured below the gap by 3% on average."}, "notes": ["Spin–orbit coupling, which is left out, splits a partly filled f shell, and may change the gap and this spectrum markedly.", "The onsets share the error of HSE06's gap. We have no test on such magnets, and in our tests on four magnetic dioxides of actinides HSE06 missed the measured gap by 0.3 eV on average.", "Coordinates of k are in the reciprocal axes of the conventional cell.", "The remaining notes are on the crystal's structure and ground state.", "A partly filled 5f shell has several states in r²SCAN, and a calculation can end in one that is up to 0.1 eV per atom above the lowest, with another gap and another ranking of the magnetic orders.", "r²SCAN puts the filled 5f levels of plutonium too high and the empty ones too low, so the real gap may be much wider than r²SCAN's, as it was by 1.5 to 2 eV in our tests of three dioxides.", "r²SCAN can choose the wrong magnetic order, or give one to a crystal that really has none."], "caution": "Some of these results are doubtful; see the notes after them.", "values": {"refractive_index_at_long_wavelengths": 2.16, "electronic_permittivity": 4.64, "refractive_index_at_589_nm": 2.24, "refractive_index_at_589_nm_by_polarisation": {"across c": 2.27, "along c": 2.2}, "birefringence_at_long_wavelengths": 0.06, "birefringence_at_589_nm": 0.069, "abbe_number": null, "onset_of_direct_absorption_at_1_per_μm_eV": 2.7, "onset_above_band_gap_eV": 0.03, "onset_of_direct_absorption_at_10_per_μm_eV": 3.8, "direct_absorption_at_589_nm_per_μm": 0, "efficiency_of_an_ideal_solar_cell_0.5_μm_thick_by_direct_absorption_percent": 6.5}, "structure": {"cell": {"a": 5.529, "c": 14.338}, "sites": [["Mg", "3a", 0, 0, 0], ["Cd", "3a", 0, 0, 0.2237], ["Cd", "3a", 0, 0, 0.7255], ["Pu", "3a", 0, 0, 0.5029], ["O", "9b", 0.0069, 0.6131, 0.7579], ["O", "9b", 0.0147, 0.3975, 0.2581]], "relaxed_in": "r²SCAN", "starting_structure": "a calculated one from the Alexandria database"}, "ground_state": {"method": "r²SCAN", "program": "dft", "energy_above_hull_meV_per_atom": 27, "magnetic_order": "ferromagnetic", "kind_of_order_is_decided_in_this_method": false}, "notes_on_the_results": {"notes": ["Every transition is moved up by 1.75 eV, which makes the least direct gap 2.70 eV, as in HSE06. The band gap in HSE06 is 2.67 eV, and without phonons nothing is absorbed between the two.", "The transition across r²SCAN's least direct gap, at a point near k = (0.61, −0.3, 0.8), is forbidden or nearly so: its Kane energy 2|p|²/m is under 0.01 eV. No transition at that point up to 3.0 eV higher has a mean Kane energy of 1 eV.", "The polarisations' onsets lie close together: their spread, from where one reaches 1 per μm to where all do, is 0.03 eV.", "Up to 10 eV, the mean ε₂, smoothed by 0.1 eV, has peaks of 2.5 at 4.0 eV, 3.0 at 4.7 eV, 5.2 at 6.2 eV and 5.2 at 6.8 eV.", "The mean index rises by 0.0905 from 656 to 486 nm, for an Abbe number of 13.8, which doesn't count, since the crystal absorbs at or near those wavelengths.", "Sunlight (AM1.5G) offers 4.3 mA/cm² above the band gap of 2.67 eV, of which a film 500 nm thick on a mirror, with no reflection at its front, absorbs 3.0. With only the radiative loss of a perfect absorber with that gap, a film's efficiency would be 6.5%. That is as uncertain as the absorption near the edge.", "The shift exceeds the gap that it corrects, so the strength of the absorption near the edge is uncertain. Where that absorption is strong, the index is uncertain too, even at long wavelengths. In a magnet one shift for all transitions is crude, and those within an ion's own shell, which colour many such crystals, are missing. With Pu, spin–orbit coupling could lower the edge by anything from almost nothing to about 1.2 eV, and no value from this spectrum is corrected for that. If p, d or f levels of Pu form a band edge, spin–orbit coupling mixes them, which can brighten a weak or forbidden transition, though not one that parity forbids. r²SCAN misplaces the f levels of Pu, so the transitions from or to them are unreliable.", "The remaining notes are on the crystal's structure and ground state.", "The ground state's moments on plutonium are the spins alone, without the orbital moments that spin–orbit coupling brings. The real moments on plutonium, and their order, may be quite different, or they may vanish.", "The magnetic order is undecided, since the lowest states are too close to rank with confidence.", "The moments vanish in a run with spin–orbit coupling, so the magnetic order that is given may exist only without it."]}, "run_times": {"this_property": ["HSE06 single point with band energies, 2 runs (10 atoms, 4×4×4 k-mesh, bands at 3 k-points, spin-polarised): 73 s to 6.1 min each on 16 vCPUs (Intel Xeon).", "PBEsol+U single point, 2 runs (10 atoms, 25 k-points, spin-polarised): 7 to 26 s each on 4 vCPUs (Intel Xeon).", "PBEsol+U search for the lowest filling of the orbitals (10 atoms, 25 k-points, spin-polarised, light settings): 2.1 min on 4 vCPUs (Intel Xeon).", "r²SCAN single point with independent-particle optics, 2 runs (10 atoms, 392 k-points, spin-polarised): 41 s (1 k-point for the optics, 26 empty bands) and 5.2 min (41 empty bands, k·p interpolation between the k-points) on 16 vCPUs (Intel Xeon).", "Together these used 3.7 vCPU-hours."]}}